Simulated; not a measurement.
{"formula": "KLa2CuS4", "space_group": "Cmcm", "property": "orbital make-up of the electronic states", "method": {"name": "r²SCAN+rVV10, with Löwdin's projections of the states", "program": "our DFT code", "known_error": "In our tests on 61 crystals, our DFT code and VASP agreed within 0.05 eV on a centre and 1 point on a share nine times in ten, but another choice of orbitals often changes a share by 10 to 60% of itself, and typically moves a centre by 0.1 eV, or by 0.3 for an early metal's d and 0.7 for a metal's p."}, "notes": ["Our DFT code projects the states on free atoms' orbitals, made orthogonal by Löwdin's method, and our own script averages over energy, so counts and shares are approximate.", "A shell's centre is the mean energy of the middle 80% of its filled states, over all its element's atoms, and its marks are the means around their 10% and 90% points. Its count includes its share of the bonds, so a formally empty shell has one too.", "Energies are from the valence-band top, and states are counted down to −12 eV, or −17 for K 3p, La 5d and S 3p. A shell may have gaps between its marks, so its centre is a mean and needn't be a level. Weight in a distant band can pull a mark far out, and the centre too.", "The shares of the highest filled and the lowest empty state are means over any states that are degenerate with them. Those within 0.3 eV can differ, since a flatter band nearby can outweigh that state.", "The rest of the states lies in shells that aren't named, such as most elements' outer s, or in no orbital, as between the atoms. Most metals' empty p shells aren't projected on, so their neighbours' counts and shares take in part of that weight.", "The d shell of La is wide enough to take in part of the neighbours' states, so its weight in the filled states can be too high.", "The f shell of La is empty in the free atom, so its count is mixed in from other states, and its weight in the filled states depends much on the projection.", "r²SCAN puts the empty f levels of La too low, so their share of the lowest empty states can be too high.", "The remaining notes are on the crystal's structure and ground state.", "r²SCAN+rVV10 puts Cu's and Ag's filled d levels too high, so such a compound's gap is typically 0.6 to 1.1 eV too narrow, and can close."], "values": {"filled_shells": {"K 3p": {"electrons_per_atom": 6.0, "centre_eV": -13.42, "lower_mark_eV": -13.5, "upper_mark_eV": -13.2}, "La 5d": {"electrons_per_atom": 1.8, "centre_eV": null, "lower_mark_eV": null, "upper_mark_eV": -1.2}, "La 4f": {"electrons_per_atom": 0.2, "centre_eV": -1.67, "lower_mark_eV": -4.4, "upper_mark_eV": -0.3}, "Cu 3d": {"electrons_per_atom": 9.7, "centre_eV": -1.51, "lower_mark_eV": -3.1, "upper_mark_eV": -0.4}, "S 3p": {"electrons_per_atom": 4.8, "centre_eV": -2.45, "lower_mark_eV": -3.8, "upper_mark_eV": -0.8}}, "shares_within_0.3_eV_of_the_valence_band_top_percent": {"Cu 3d": 48, "S 3p": 43, "La 4f": 3, "La 5d": 3, "the rest": 3}, "shares_within_0.3_eV_of_the_conduction_band_bottom_percent": {"La 5d": 77, "S 3p": 8, "La 4f": 7, "Cu 3d": 1, "the rest": 7}, "shares_of_the_highest_filled_state_percent": {"Cu 3d": 49, "S 3p": 44, "La 4f": 4, "La 5d": 2, "the rest": 2}, "shares_of_the_lowest_empty_state_percent": {"La 5d": 79, "S 3p": 8, "La 4f": 4, "Cu 3d": 3, "the rest": 8}}, "structure": {"cell": {"a": 4.128, "b": 14.053, "c": 14.072}, "sites": [["K", "4c", 0, 0.1056, 0.25], ["La", "8f", 0, 0.3653, 0.0615], ["Cu", "4c", 0, 0.8361, 0.25], ["S", "4a", 0, 0, 0], ["S", "4c", 0, 0.4283, 0.25], ["S", "8f", 0, 0.2632, 0.6177]], "relaxed_in": "r²SCAN+rVV10", "starting_structure": "a calculated one from the Alexandria database"}, "ground_state": {"method": "r²SCAN+rVV10", "program": "our DFT code", "energy_above_hull_meV_per_atom": 12, "magnetic_order": "none"}, "notes_on_the_results": {"notes": ["Part of La 5d lies far down, among the s bands, which pull its lower mark down to −12.0 eV, and can pull its centre too, which comes out at −3.69 eV, so neither is given as a value.", "The highest energy at which K 3p holds most of the states is −13.29 eV, and the next band begins 0.60 eV above that."]}, "run_times": {"this_property": ["Our DFT code, r²SCAN+rVV10 single point with density of states (16 atoms, 147 k-points, 784-point k-mesh for the density of states): 74 s on 16 vCPUs (Intel Xeon)."]}}